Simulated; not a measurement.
{"formula": "TlBa2LaSe4", "space_group": "P2/m", "property": "effective masses", "method": {"name": "r²SCAN+rVV10 without spin–orbit coupling or phonons, as the bare bands' conductivity masses, averaged over each edge's carriers at 300 K", "program": "The DFT code and BoltzTraP2 26.3.1", "known_error": "In our tests against HSE06 with spin–orbit coupling, r²SCAN's mean masses were 8% off for the electrons of 12 semiconductors and 13% off for the holes of nine, which were mostly too light."}, "notes": ["A carrier's mass is the harmonic mean over directions.", "The distance to the next band is the least at one k-point, among the states within 0.1 eV of the edge.", "Spin–orbit coupling on its heavy atoms can change the masses markedly.", "Coordinates of k are in the reciprocal axes of the conventional cell.", "The remaining notes are on the crystal's structure and ground state.", "Without spin–orbit coupling, a narrow gap in r²SCAN+rVV10 of a compound of Sb, Te, Hg or Tl can be too wide as well as too narrow."], "structure": {"cell": {"a": 7.742, "b": 4.558, "c": 8.007, "beta": 108.89}, "sites": [["Tl", "1a", 0, 0, 0], ["Ba", "1e", 0.5, 0.5, 0], ["Ba", "1g", 0.5, 0, 0.5], ["La", "1f", 0, 0.5, 0.5], ["Se", "2m", 0.2314, 0, 0.7302], ["Se", "2n", 0.2399, 0.5, 0.2691]], "relaxed_in": "r²SCAN+rVV10", "starting_structure": "a calculated one from the Alexandria database"}, "values": {"electron_mass_mₑ": 0.53, "electron_masses_by_direction_mₑ": {"along b": 0.36, "along [101]": 0.37, "along [10−1]": 4.3}, "electron_density_of_states_mass_mₑ": 0.79, "effective_density_of_conduction_states_at_300_K_per_cm3": 1.8e+19, "conduction_bottom_at": "Γ", "distance_to_the_next_conduction_band_eV": 1.28, "hole_mass_mₑ": 0.47, "hole_masses_by_direction_mₑ": {"at 15° from the normal to the ab plane": 0.35, "along b": 0.4, "at 15° from a": 1.0}, "hole_density_of_states_mass_mₑ": 0.49, "effective_density_of_valence_states_at_300_K_per_cm3": 8.7e+18, "valence_top_at": "zone-boundary point k = (0, 0, 0.5)", "distance_to_the_next_valence_band_eV": 0.82}, "ground_state": {"method": "r²SCAN+rVV10", "program": "dft", "energy_above_hull_meV_per_atom": 56, "magnetic_order": "none"}, "run_times": {"this_property": ["r²SCAN+rVV10 single point with band energies, 6 runs (8 atoms, 96 k-points): from 5 s (bands at 86 k-points) to 24 s (bands at 320 k-points) on 16 vCPUs, summing to 78 s.", "BoltzTraP2, band interpolation and Boltzmann transport (8 atoms, 3 bands, 659 irreducible k-points): 38 s on 4 vCPUs (AMD EPYC).", "Together these used 23 vCPU-minutes."]}}